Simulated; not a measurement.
{"formula": "TiAu", "space_group": "Pmma", "property": "surface energy and work function", "of": {"face": "(1 0 1)", "terminations": ["half a plane of Au, with Au at 0.50 Å beneath it as cut", "half a plane of Au, with Ti at 1.20 Å beneath it as cut"]}, "method": {"name": "r²SCAN on a slab", "program": "dft", "known_error": "In our r²SCAN tests on four faces of Fe and Ni, work functions were 0.25 to 1.0 eV too low, and Fe's mean surface energy matched measurement; other magnets' are untested."}, "notes": ["The slab was started in the crystal's magnetic order, and no other was tried at the face.", "The surface stress is rough: in our test on one face of a metal, it went from 0.8 to 1.9 N/m with the mesh and the thickness.", "The moments are sizes, for each element's outermost atoms, however deep those lie. Each is within a sphere whose radius is about 0.4 of its atom's shortest bond, so a change in that bond at the face changes the value by that alone.", "The cut leaves half of one plane on each side, and a face that ends in a whole plane can have very different values.", "The cut breaks 39.9 Ti–Au (2.83 to 2.90 Å), 5.0 Au–Au (2.88 Å) and 5.0 Ti–Ti (2.91 Å) bonds per nm², for the two new faces together.", "The slab's two sides differ, so its energy and stress are their means, and any pair of numbers is in the order of the terminations.", "The slab is bare and stoichiometric. A learned potential (PET-OMat) chose its cut and starting positions, from which r²SCAN relaxed it, with its middle held. A reconstruction may have been missed, and no other thickness was tried.", "The values leave out spin–orbit coupling.", "The remaining notes are on the crystal's structure and ground state.", "r²SCAN can give a metal moments that are too large, or that the real one lacks, and can choose the wrong order."], "structure": {"cell": {"a": 4.604, "b": 2.975, "c": 4.924}, "sites": [["Ti", "2e", 0.25, 0, 0.1806], ["Au", "2f", 0.25, 0.5, 0.6762]], "relaxed_in": "r²SCAN", "starting_structure": "a calculated one from the Materials Project", "slab": {"atoms": 32, "thickness_A": 13.5, "surface_cell": {"a": 2.98, "b": 13.48, "gamma": 90.0}}}, "values": {"mean_surface_energy_J_per_m2": 1.95, "work_function_eV": [4.55, 4.14], "mean_tensile_surface_stress_averaged_over_directions_N_per_m": 1.0, "outer_atoms_move_out_from_slab_middle_A": [{"Au": -0.14}, {"Au": 0.01}], "moment_within_spheres_of_topmost_atoms_μB": [{"Ti": {"least": 0.86, "greatest": 1.25}}, {"Ti": 1.28}], "their_moment_within_spheres_in_the_crystal_μB": [{"Ti": 0.97}, {"Ti": 0.97}]}, "ground_state": {"method": "r²SCAN", "program": "dft", "energy_above_hull_meV_per_atom": 0, "magnetic_order": "antiferromagnetic"}, "notes_on_the_results": {"notes": ["Another cut of this face gives 1.87 J/m², as the mean of its two sides."]}, "run_times": {"this_property": ["The learned potential PET-OMat, first guess at the structure, which DFT may not use (8 atoms): 8 s on 4 vCPUs (Intel Xeon).", "The learned potential PET-OMat, screening and relaxations of candidate slabs, 3 runs (at most 96 atoms): from 21 s (1 face) to 1.9 min (12 faces) on 16 vCPUs, summing to 2.9 min.", "r²SCAN relaxation in a fixed cell, 4 runs (spin-polarised, cell with vacuum): from 2.2 min (24 atoms, 52 k-points, 4 steps) to 8.7 min (32 atoms, 39 k-points, 5 steps) on 16 vCPUs (AMD EPYC), summing to 20 min.", "r²SCAN single point, 7 runs (spin-polarised): from 19 s (8 atoms, 1,596 k-points) to 7.5 min (32 atoms, 95 k-points, cell with vacuum) on 16 vCPUs, summing to 19 min.", "Together these used 11 vCPU-hours.", "These runs were for 4 cuts of its faces together."]}}